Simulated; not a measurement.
{"formula": "FeIr", "space_group": "Cm", "property": "plasma frequency and Fermi velocity", "method": {"name": "r²SCAN", "program": "The DFT code and BoltzTraP2 26.3.1", "known_error": "In our tests on 28 metals, its plasma frequencies missed the measured ones by 13% in the median and were mostly too high, most of all in the magnets Fe and FeSn, at 1.7 and 2.6 times the measured."}, "notes": ["BoltzTraP2 interpolated the bands from 908 irreducible k-points. The sums over the Fermi surface are at 300 K, without spin–orbit coupling. The plasma frequency is Drude's, unscreened. All electrons are taken to have one mean free path λ, which isn't calculated. Correlations that make electrons heavier are left out.", "These are the figures of the magnetic order that is given, and can change much with that order.", "The remaining notes are on the crystal's structure and ground state.", "r²SCAN puts the magnetic metals Cr, Fe and Co too low in energy beside many of their compounds, so one that has been made can seem unstable, most of all where that element is among its competing phases.", "r²SCAN can give a metal moments that are too large, or that the real one lacks, and can choose the wrong order."], "caution": "The crystal's structure or ground state is in some doubt; see the notes after the results.", "structure": {"cell": {"a": 9.568, "b": 2.726, "c": 6.351, "beta": 105.94}, "sites": [["Fe", "2a", 0, 0, 0], ["Fe", "2a", 0.0582, 0, 0.6117], ["Fe", "2a", 0.378, 0, 0.2781], ["Ir", "2a", 0.3398, 0, 0.6686], ["Ir", "2a", 0.6525, 0, 0.3316], ["Ir", "2a", 0.7187, 0, 0.9423]], "relaxed_in": "r²SCAN", "starting_structure": "a calculated one from the Alexandria database"}, "values": {"plasma_frequency_eV": 3.27, "rms_fermi_velocity_1e5_m_per_s": 2.75, "resistivity_times_mean_free_path_1e-16_ohm_m2": 13.8, "lowest_plasma_frequency_eV": 1.79, "highest_plasma_frequency_eV": 4.67, "resistivity_times_mean_free_path_along_best_axis_1e-16_ohm_m2": 6.72, "resistivity_times_mean_free_path_along_worst_axis_1e-16_ohm_m2": 40.0}, "ground_state": {"method": "r²SCAN", "program": "dft", "energy_above_hull_meV_per_atom": 109, "magnetic_order": "antiferromagnetic"}, "notes_on_the_results": {"notes": ["The plasma frequency is 4.67 eV along b, 2.66 at 19° from [101] and 1.79 at 5° from [10−1], with a root mean square of 3.27. On their own k-mesh, these sums have 0.72 states per eV and atom at the Fermi level.", "The resistivity times λ is 6.72 × 10⁻¹⁶ Ω m² along b, 22.6 at 18° from [101] and 40.0 at 6° from [10−1], with a harmonic mean of 13.8.", "The remaining notes are on the crystal's structure and ground state.", "The crystal lies 109 meV per atom above another structure of this formula, one built by analogy with a form of FeRh, in space group Pm-3m.", "Against the structure on which the magnetic orders were first compared, the lowest one's relaxation strains the crystal by up to 2.7% and shifts atoms by up to 0.11 Å."]}, "run_times": {"this_property": ["r²SCAN single point with band energies, 7 runs (12 atoms, 576 k-points, spin-polarised): from 38 s (bands at 302 k-points) to 2.7 min (bands at 303 k-points) on 16 vCPUs, summing to 10 min.", "BoltzTraP2, band interpolation and Boltzmann transport, 3 runs (12 atoms, 26 bands): from 7 s (119 irreducible k-points) to 11 s (908 irreducible k-points) on 4 vCPUs (AMD EPYC), summing to 26 s.", "Together these used 2.7 vCPU-hours."]}}